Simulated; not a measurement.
{"formula": "Y2SiI2", "space_group": "P-3m1", "property": "spin–orbit splittings at the band edges", "method": {"name": "r²SCAN with spin–orbit coupling", "program": "dft", "known_error": "In our tests on 11 semiconductors with no atom heavier than tellurium, r²SCAN's split-off energies were typically 5% under the measured ones (in Carrier and Wei, arXiv:cond-mat/0403409), while its gaps are usually too narrow, and its spin splittings have had only one test against measurement (Sakano et al., arXiv:1205.3005)."}, "notes": ["The bands, and so the gap, were made self-consistent with spin–orbit coupling, with no atom moved.", "The crystal has an inversion, which with time reversal keeps every level twofold, so no band's spins are split."], "caution": "Some of these results are doubtful; see the notes after them.", "structure": {"cell": {"a": 4.203, "c": 10.602}, "sites": [["Y", "2d", "1/3", "2/3", 0.1464], ["Si", "1a", 0, 0, 0], ["I", "2d", "1/3", "2/3", 0.6644]], "relaxed_in": "r²SCAN+rVV10", "starting_structure": "a calculated one from the Alexandria database"}, "values": {"r²SCAN_gap_without_the_coupling_eV": 0.24, "r²SCAN_gap_with_the_coupling_eV": 0.16, "valence_top_at": "Γ", "conduction_bottom_at": "M", "valence_spin_splitting_meV": 0, "valence_spin_splitting_coefficient_α_eV_Å": 0, "conduction_spin_splitting_meV": 0, "conduction_spin_splitting_coefficient_α_eV_Å": 0}, "ground_state": {"method": "r²SCAN+rVV10", "program": "dft", "energy_above_hull_meV_per_atom": 0, "magnetic_order": "none"}, "notes_on_the_results": {"notes": ["In so narrow a gap the coupling may have inverted the bands, which this calculation doesn't check.", "Without the coupling, neither edge is a threefold level that lies clear of the other bands, so no split-off energy is given.", "The remaining notes are on the crystal's structure and ground state.", "In r²SCAN+rVV10, a gap as narrow as this crystal's is often half the real one, or less."]}, "run_times": {"this_property": ["r²SCAN single point, 2 runs (5 atoms): 6 s (72 k-points) and 8 s (243 k-points) on 4 vCPUs (Intel Xeon).", "r²SCAN single point with band energies, 3 runs (5 atoms, 144 k-points): from 8 s (bands at 27 k-points) to 17 s (bands at 123 k-points) on 4 vCPUs (Intel Xeon), summing to 33 s.", "r²SCAN+SOC single point with band energies (5 atoms, 144 k-points, with a search for the band edges over many further k-points): 7 s on 16 vCPUs (Intel Xeon).", "Together these used 5.0 vCPU-minutes."]}}